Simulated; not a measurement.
{"formula": "Pd4AuAl", "space_group": "C2/m", "property": "relaxed structure and formation energy", "method": {"name": "r²SCAN", "program": "dft", "known_error": "On alloys and other crystals with few anions or none in our tests, it missed measured formation enthalpies by 0.05 eV per atom and volumes by 1.5% on average. Its competing phases and elements may have used any of our builds. Put on one zero, their energies agreed within 0.13 meV per atom in nine of ten, but about one magnetic run in fifty ended in another state."}, "notes": ["A learned potential took the relaxation's first steps, and DFT finished it. No distortion of lower symmetry was looked for, except any that an order of spins or orbitals brings, so the crystal may be unstable against one.", "The values with spin–orbit coupling rest on a further run, with no atom moved. All the others leave it out.", "The hull is built from a list of measured and predicted phases of these elements, in the same method. Most of those were relaxed by a learned potential and then loosely by DFT, which in a few left the potential's cell as it was.", "In our tests the cohesive energies of 22 transition metals missed by 0.4 eV per atom on average, and a compound carries its elements' errors in proportion.", "The states at the Fermi level are averaged over about 0.1 eV.", "A label such as Pd1 counts that element's sites, in the structure's order.", "The formation energy is relative to fcc Pd (ferromagnetic in r²SCAN, unlike the real metal; the moments lower that metal by about 10 meV per Pd atom), fcc Au and fcc Al.", "Our list of phases has no other structure of this formula, so none was compared."], "values": {"formation_energy_eV_per_atom": -0.439, "energy_above_hull_meV_per_atom": 32, "cohesive_energy_eV_per_atom": 4.34, "band_gap_eV": 0.0, "states_at_fermi_level_per_eV_per_atom": 0.38, "unenhanced_sommerfeld_coefficient_mJ_per_K2_per_mol_of_atoms": 0.88, "density_g_per_cm3": 11.91, "volume_Å3_per_atom": 15.09, "magnetic_order": "none", "formation_energy_with_spin_orbit_eV_per_atom": -0.442, "band_gap_with_spin_orbit_eV": 0.0, "states_at_fermi_level_with_spin_orbit_per_eV_per_atom": 0.38, "dimensions_of_bonding": 3, "is_polar": false, "nearest_neighbours_Å": {"Pd–Al": 2.64, "Au–Al": 2.72}, "neighbours": {"Pd1": "3 Al (1 at 2.64, 1 at 2.70 and 1 at 2.73 Å), 7 Pd at 2.70 to 3.02 Å and 2 Au at 2.79 and 2.90 Å [cuboctahedron]", "Pd2": "2 Al at 2.67 and 2.84 Å, 7 Pd at 2.68 to 3.00 Å and 3 Au (2 at 2.74 and 1 at 2.80 Å) [cuboctahedron]", "Au": "1 Al at 2.72 Å, 10 Pd at 2.74 to 2.90 Å and 1 Au at 2.96 Å [cuboctahedron]", "Al": "10 Pd at 2.64 to 2.84 Å, 1 Au at 2.72 Å and 1 Al at 3.02 Å [cuboctahedron]"}, "lowest_mixture_of_other_formulas": [{"formula": "Pd8AuAl2", "space_group": "C2/m", "share_of_atoms": 0.407, "formation_energy_eV_per_atom": -0.502, "structure_is_from": "Alexandria"}, {"formula": "Pd13Al5", "space_group": "C2/m", "share_of_atoms": 0.333, "formation_energy_eV_per_atom": -0.714, "structure_is_by_analogy": true}, {"formula": "PdAu", "space_group": "I4_1/amd", "share_of_atoms": 0.259, "formation_energy_eV_per_atom": -0.111, "structure_is_from": "our own calculations"}], "energy_above_that_mixture_meV_per_atom": 32}, "structure": {"cell": {"a": 9.337, "b": 8.5, "c": 4.701, "beta": 103.85}, "sites": [["Pd", "8j", 0.1136, 0.1587, 0.3525], ["Pd", "8j", 0.1315, 0.3345, 0.8696], ["Au", "4i", 0.371, 0, 0.6313], ["Al", "4i", 0.1315, 0, 0.8644]], "relaxed_in": "r²SCAN", "before_relaxation": {"source": "a calculated one from the Alexandria database", "space_group": "C2/m", "cell": {"a": 9.457, "b": 8.658, "c": 4.717, "beta": 104.84}, "sites": [["Pd", "8j", 0.1126, 0.1582, 0.3502], ["Pd", "8j", 0.1321, 0.3352, 0.8684], ["Au", "4i", 0.3711, 0, 0.6324], ["Al", "4i", 0.1321, 0, 0.8634]]}}, "notes_on_the_results": {"notes": ["No lower state came from starting with parallel spins."]}, "run_times": {"relaxation_and_ground_state": ["The learned potential PET-MAD, first guess at the structure, which DFT may not use (12 atoms): 12 s on 4 vCPUs (Intel Xeon).", "r²SCAN single point, 2 runs (12 atoms): 14 s (180 k-points, light settings) and 22 s (48 k-points, spin-polarised) on 4 vCPUs (AMD EPYC).", "r²SCAN single point, 3 runs (12 atoms): from 11 s to 20 s (both of those: 180 k-points, spin-polarised, light settings) on 16 vCPUs, summing to 47 s.", "r²SCAN relaxation (12 atoms, 224 k-points, 6 steps): 14 s on 16 vCPUs (AMD EPYC).", "r²SCAN single point with band energies (12 atoms, 288 k-points, bands at 330 k-points): 40 s on 16 vCPUs (Intel Xeon).", "r²SCAN single point with density of states (12 atoms, 108 k-points, 864-point k-mesh for the density of states): 13 s on 16 vCPUs (Intel Xeon).", "r²SCAN+SOC single point with density of states (12 atoms, 108 k-points, 864-point k-mesh for the density of states): 43 s on 16 vCPUs (AMD EPYC).", "Together these used 45 vCPU-minutes."]}}